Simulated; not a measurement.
{"formula": "MgZnS2", "space_group": "P-4m2", "property": "point defect", "of": {"defect": "N on S's site"}, "method": {"name": "HSE06 supercell at one k-point, with the atoms held where r²SCAN left them after a search in PBEsol, and corrected for its size", "program": "VASP 6.6.1, with our DFT code for the band gap and the permittivities, and pydefect 0.10.1 for the correction", "known_error": "Only two deep acceptors' levels were checked, which were 0.06 and 0.13 eV deeper than measured."}, "notes": ["Charges from +3 to −1 were calculated, in a supercell of 48 atoms whose images lie 10.3 Å apart. There, at one mean-value k-point, away from Γ, VASP relaxed 18 defect structures with PBEsol, and then, with r²SCAN, the best at each charge that the defect held. A relaxation stops, often at its first step in the second functional, once it is predicted to gain under 4 meV more in the first or 8 meV in the second, and that gain is counted. One that runs out of steps may have up to 50 meV left. The size correction (after Kumagai and Oba) uses a static permittivity of 7.2 to 7.5 by axis.", "Each charge's spin was chosen at a k-point that splits degenerate levels, and in PBEsol unless another came close there, so a higher one may be the true one. Only the nearest neighbours are listed, so longer bonds may be left out.", "The remaining notes are on the crystal's structure and ground state.", "The gap in r²SCAN is typically 20 to 30% too narrow, by our tests."], "caution": "Some of these results are doubtful; see the notes after them.", "structure": {"cell": {"a": 3.901, "c": 5.545}, "sites": [["Mg", "1a", 0, 0, 0], ["Zn", "1c", 0.5, 0.5, 0.5], ["S", "2g", 0, 0.5, 0.2626]], "relaxed_in": "r²SCAN", "starting_structure": "a calculated one from the Materials Project"}, "values": {"host_band_gap_eV": 3.81, "stable_charges": null, "transition_levels": [{"charges": "+3/+2", "above_valence_band_eV": 0.46, "below_conduction_band_eV": 3.35}, {"charges": "+2/0", "above_valence_band_eV": null, "below_conduction_band_eV": null}, {"charges": "0/-1", "above_valence_band_eV": 0.8, "below_conduction_band_eV": 3.0}]}, "ground_state": {"method": "r²SCAN", "program": "our DFT code", "energy_above_hull_meV_per_atom": 31, "magnetic_order": "none"}, "notes_on_the_results": {"notes": ["VASP then ran HSE06 on five of the defect's structures and on the perfect cell, with the atoms held. Those are the states that were stable in r²SCAN or might become so, and the hybrid hasn't tested any other charge. The valence-band top is the perfect cell's highest level, moved by r²SCAN's step from its k-point to the true top, and the gap of 3.8 eV is HSE06's by our DFT code.", "The study in r²SCAN has these doubts. The closed shell at a charge of +1 came out unstable beside a stable open one, from whose structure it wasn't started. So a lower form or spin of it may have been missed, and its energy and levels aren't settled. The hybrid ran only on its structures, so a level beside a charge of +1 isn't settled here either.", "As the Fermi level rises through the gap, the defect's charge seems to go from +3 to +2, then 0, then −1. (+3/+2) lies 0.46 eV above the valence-band top and 3.35 eV below the conduction-band bottom. (+2/0) isn't settled, and came out 0.47 eV above the valence-band top and 3.34 eV below the conduction-band bottom. It takes more than one electron at once (negative U), and there the charge +1 lies 0.29 eV higher. (0/−1) lies 0.80 eV above the valence-band top and 3.00 eV below the conduction-band bottom.", "Counting from the valence-band top, the study from r²SCAN's energies, in the same gap, has (+3/0) at 0.37 eV; (0/−1) at 0.94 eV. Not all of that study's levels are settled.", "At a charge of −1, it has 2 Zn at 1.96 Å and 2 Mg at 2.03 Å, where S had 2 Zn at 2.35 Å and 2 Mg at 2.43 Å. At a charge of 0, with one unpaired electron and 72% of the atoms' spin on one N, it has 2 Zn at 1.99 Å and 2 Mg at 2.13 Å, where S had 2 Zn at 2.35 Å and 2 Mg at 2.43 Å. At a charge of +2, with one unpaired electron and 68% of the atoms' spin on one N, it has 1 S at 1.64 Å and 2 Mg at 2.02 Å, where S had 2 Zn at 2.35 Å and 2 Mg at 2.43 Å (of which 2 Zn are now 3.12 to 3.24 Å away), and lies 0.9 Å off the site, and one S atom has moved 3.1 Å towards the defect's site. At a charge of +3, with two unpaired electrons and 86% of the atoms' spin on one N and one S, it has 1 S at 1.58 Å and 2 Mg at 2.11 Å, where S had 2 Zn at 2.35 Å and 2 Mg at 2.43 Å (of which 2 Zn are now 3.21 to 3.42 Å away), and lies 0.7 Å off the site, and one S atom has moved 3.0 Å towards the defect's site.", "At a charge of +3, HSE06 leaves a force of 1.2 eV/Å, net of any in the perfect cell, on an atom, so that state might gain up to some tenths of an eV by relaxing.", "HSE06 often makes so wide a gap too narrow, by a few tenths of an eV or, in the widest, by over 2 eV, so levels may lie further from one edge or both than is given, and one just inside the true gap may be missed."]}, "run_times": {"this_property": ["Our DFT code, r²SCAN single point (4 atoms, 96 k-points): 4 s on 4 vCPUs (AMD EPYC).", "Our DFT code, HSE06 single point (4 atoms, 64 k-points): 4 s on 16 vCPUs (AMD EPYC).", "Our DFT code, r²SCAN single point with band energies (4 atoms, 216 k-points, bands at 4 k-points): 5 s on 4 vCPUs (Intel Xeon 6975P-C).", "Our DFT code, r²SCAN DFPT Γ-point phonons, permittivity and Born charges with their ground state (4 atoms, 96 k-points, further k-points of its own for the field's response): 24 s on 4 vCPUs (Intel Xeon 6975P-C).", "pydefect, finite-size charge corrections, 23 runs: 2 to 3 s each on 4 vCPUs, summing to 52 s.", "Its runs, timed or not, include those on the perfect crystal, and the semilocal search for the defect's structures."]}}